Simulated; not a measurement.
{"property": "capture of carriers at a defect's level", "host": "α-Al₂O₃", "formula": "Al2O3", "space_group": "R-3c", "defect": "Si on a site of Al next to Zr on a site of Al", "symbol": "Si_Al–Zr_Al", "level": "(+1/0)", "method": "Every value is calculated by DFT, and not measured, in our plane-wave PAW DFT code. Each is under its method's name: the screened hybrid HSE06; DD-r²SCAN, which is r²SCAN with a share of 1/ε∞ = 0.322 of unscreened exact exchange; the middle-range hybrid HISS; or plain r²SCAN, whose gap is too narrow. The cell has 190 sites, on r²SCAN's lattice, with one mean-value k-point and smooth cutoffs centred on 510 eV (HSE06 and HISS) and 540 eV (DD-r²SCAN and r²SCAN). Each charge's start came from a search of many sites, shapes and spins in r²SCAN and HSE06, on an earlier build. HSE06 relaxed those starts. To find two states that a downhill path joins, one charge's structure is then given the other charge and relaxed. Each method relaxed both states at those spins, and followed each along the line through the minima, with closed shells kept unpolarised. Lower electronic states were searched for at both minima's structures, and not at the other points. The points take a looser SCF tolerance than the default, which moved a test's energy by under 0.2 meV. Where the carrier leaves its orbital on the defect, the difference of the two curves is extended as a straight line. Levels have Kumagai and Oba's correction (Phys. Rev. B 89, 195205), and count from that method's own band edges. The ions beyond the cell are added, as a second vibration that a point charge displaces, to the relaxation energies, Huang–Rhys factors, light, barriers and cross-sections. Cross-sections follow Alkauskas, Yan and Van de Walle (Phys. Rev. B 90, 075202), on each method's anharmonic curves. All take HSE06's electron–phonon coupling with the bands within 26 meV of the edge, uncorrected for the cell's charge, and a point charge's Sommerfeld factor at HSE06's harmonic mean mass. That analysis is by our own code. There is no spin–orbit coupling, dispersion term, vibrational entropy or narrowing of the gap by vibrations.", "lab_check": {"result": "This kind missed most of the marks that were set before it was compared with measurements. Only its levels passed. The figures are HSE06's, mostly for Si, Ge and GaN, and no gate oxide or silicon nitride was checked.", "levels": "Passed in HSE06 and DD-r²SCAN, and missed in the other two. 55 of 57 were found, and missed by 0.13 eV on average (10% of the gap), and by up to 0.67. DD-r²SCAN's missed by 0.13, HISS's by 0.18 and r²SCAN's by 0.28. Differences within a host missed by 0.14 eV, which is 90% of their mean size, though those over 0.2 eV had the right sign in 93% of pairs. The only three in oxides (Ga₂O₃ and ZnO) were all about 0.4 eV too shallow (34 to 71% of their depth). HSE06's gaps of GaN and AlN are 8% too narrow, and the other hybrids' 5 to 16% too wide. Oxides' gaps may be further off.", "relaxation_energies": "Missed. 20 were too large by 0.17 eV on average (53% of the measured mean), as an offset and not a factor, and the other hybrids' were larger still. In GaN about 0.07 eV of that comes from how the measured ones are defined. Changes within a host were good to 28%, and those over 0.1 eV had the right sign in 96% of pairs. Ten phonon energies were 37% too low, largely as they leave out the ions beyond the cell.", "light": "Missed. All 16 energies were too low, by 0.45 eV on average (17%; DD-r²SCAN's missed by 12% and HISS's by 11%) and by up to 1.3 in ZnO, though changes over 0.2 eV within a host all had the right sign. Ten widths in GaN were within 11% on average, but their order was unreliable.", "cross_sections": "Missed badly. 30 of 44 got a value. The 16 that release under three times their relaxation energy were off by a median factor of 10, and by up to 10⁵. The other 14 were off by a median factor of about 6,000, and by up to 10¹⁰ or more, nearly all too low, as were all 7 at attractive centres.", "barriers": "Missed. The cross-sections' own had a value for only 11, which missed by 0.02 eV on average, or as much as their size. Of the 16 classical barriers on the curves, 8 were under 0.1 eV, and the rest were 0.12 to 2.3 eV. So a high barrier or a small cross-section here doesn't show that the real capture is slow."}, "known_error": "A random sample, of 69 levels of 25 defects, was repeated in HSE06 in a cell about twice as large, at one k-point. In gaps over 2 eV the levels moved by 0.3% of the gap on average, the relaxation energies by 1.5% of their mean and the barriers by 5% of theirs. In narrower gaps those were 1.3%, 7% and 27%, the last mostly in a few cases. Cross-sections typically moved under twofold, but at worst by over 10⁵ (in Ge). By the later, fuller set of those repeats, about one in nine distances between the minima, and one in seven Huang–Rhys factors, moved by 10% or more. Searching 26 crossings in all coordinates changed their barriers by about 20% of their mean, and lowered 5 by over 0.1 eV. In a small cell, VASP's HSE06 repeated 172 sums of the two relaxation energies to 0.3% of their mean in the wider gaps, and to 0.5% in the narrower. In one more it ended in another electronic state, and was 55% higher. A barrier that rests on an extended curve is rough. Searching 61 defects again, with three times the random moves, found a lower state at 7 of their 183 stable charges (4%).", "definitions": "Q is the mass-weighted distance along the straight line from the higher charge's minimum (x = 0) to the lower's (x = 1). A charge's relaxation energy is its energy at the other's structure above its own minimum. Its phonon energy is from the cell's curvature along Q about that minimum, and its Huang–Rhys factor counts the phonons in its relaxation. A barrier on the curves is the least classical energy at which the two states meet, with the carrier at its band's edge. Tunnelling or a crossing off the line can make a real activation energy far lower, and a repulsive centre's field adds to it. Marcus's is (released − λ)²/4λ, for the mean relaxation energy λ, where the two are within twofold. A capture is inverted if it releases more than the final charge's relaxation energy. Light's energies are vertical ones, between the level and that band's edge. They're given where they lie in the gap and both charges keep the carrier on the defect, and don't show that it glows. A width is at half height, for a Gaussian. It takes one vibration along the line for all those in the cell, and so is narrower than they would give wherever soft and stiff ones both take part. A cross-section is for direct capture by many phonons alone, into one final structure, and is the coefficient over √(3kT/m), with the density-of-states mass. It leaves out capture through excited or hydrogen-like states, other vibrations, Auger capture and light, so a real one can be far larger. The carrier is taken to be in its band, though many oxides trap holes by themselves. A host's atom between the sites, with an empty site beside it, has sometimes just swung aside by about 1 Å, with its bonds whole. A small v is a vacancy.", "notes_with_values_in_HSE06_unless_they_name_another_method": ["Some of these results are doubtful; see the notes after them."], "band_gap_eV": {"HSE06": 8.11, "DD-r²SCAN": 10.15, "HISS": 9.45, "r²SCAN": 7.15}, "level_above_valence_band_eV": {"HSE06": 4.74, "DD-r²SCAN": 5.89, "HISS": 5.42, "r²SCAN": 4.04}, "distance_between_the_minima_u½Å": {"HSE06": 2.26, "DD-r²SCAN": 2.2, "HISS": 2.18, "r²SCAN": 2.26}, "longest_move_of_an_atom_Å": {"HSE06": 0.18, "DD-r²SCAN": 0.17, "HISS": 0.17, "r²SCAN": 0.18}, "part_of_each_relaxation_energy_from_ions_beyond_the_cell_eV": 0.39, "states": [{"charge": 1, "net_spin_μB": 1, "structure_in_HSE06": "One Zr lies on a 6-fold site of Al, with 6 O at 2.06 to 2.08 Å. One Si lies on a 6-fold site of Al, with 3 O at 1.68 Å. Those two atoms are 2.68 Å apart.", "relaxation_energy_eV": {"HSE06": 1.62, "DD-r²SCAN": 1.71, "HISS": 1.72, "r²SCAN": 1.57}, "phonon_energy_meV": {"HSE06": 44, "DD-r²SCAN": 48, "HISS": 48, "r²SCAN": 44}, "Huang_Rhys_factor": {"HSE06": 31.0, "DD-r²SCAN": 31.0, "HISS": 31.0, "r²SCAN": 31.0}}, {"charge": 0, "net_spin_μB": 0, "structure_in_HSE06": "One Zr lies 0.41 Å from a 6-fold site of Al, with 6 O at 2.03 to 2.18 Å and 1 Si at 2.52 Å. One Si lies on a 6-fold site of Al, with 3 O at 1.72 Å. Those two atoms are 2.52 Å apart.", "relaxation_energy_eV": {"HSE06": 1.77, "DD-r²SCAN": 1.84, "HISS": 1.86, "r²SCAN": 1.72}, "phonon_energy_meV": {"HSE06": 49, "DD-r²SCAN": 52, "HISS": 52, "r²SCAN": 48}, "Huang_Rhys_factor": {"HSE06": 32.0, "DD-r²SCAN": 32.0, "HISS": 32.0, "r²SCAN": 31.0}}], "electron_capture": {"reaction": "Si_Al–Zr_Al(+1) + e⁻ → Si_Al–Zr_Al(0)", "centre": "attractive", "energy_released_eV": {"HSE06": 3.37, "DD-r²SCAN": 4.26, "HISS": 4.02, "r²SCAN": 3.11}, "Marcus's_barrier_eV": {"HSE06": 0.42, "DD-r²SCAN": 0.87, "HISS": 0.7, "r²SCAN": 0.33}, "emitted_light_eV": {"HSE06": 1.61, "DD-r²SCAN": 2.42, "HISS": 2.17, "r²SCAN": 1.39}, "its_width_at_0_K_eV": {"HSE06": 0.76, "DD-r²SCAN": 0.79, "HISS": 0.8, "r²SCAN": 0.75}, "absorbed_light_that_frees_the_carrier_eV": {"HSE06": 5.0, "DD-r²SCAN": 5.97, "HISS": 5.75, "r²SCAN": 4.68}, "doubts_on_the_cross_section": "An attractive centre often captures much faster through its hydrogen-like states.", "direct_multiphonon_cross_section_at_300_K_cm²": {"HSE06": 6.8e-18, "DD-r²SCAN": 1.8e-21, "HISS": 3.7e-20, "r²SCAN": 3.7e-17}, "its_range_among_the_hybrids_in_decades": 3.6, "in_HSE06": {"coupling_eV_per_u½Å": 0.019, "coupling_taken_at": "Si_Al–Zr_Al(0)", "Sommerfeld_factor_at_300_K": 10.0, "coefficient_at_300_K_cm³_per_s": 1.3e-10, "cross_section_cm²": {"150 K": 4.3e-18, "450 K": 1.6e-17}, "its_activation_energy_near_300_K_eV": 0.04}}, "hole_capture": {"reaction": "Si_Al–Zr_Al(0) + h⁺ → Si_Al–Zr_Al(+1)", "centre": "neutral", "energy_released_eV": {"HSE06": 4.74, "DD-r²SCAN": 5.89, "HISS": 5.42, "r²SCAN": 4.04}, "barrier_on_the_curves_eV": {"DD-r²SCAN": "over 2.5", "HISS": "over 2.5"}, "Marcus's_barrier_eV": {"HSE06": 1.37, "DD-r²SCAN": 2.38, "HISS": 1.84, "r²SCAN": 0.87}, "emitted_light_eV": {"HSE06": 3.12, "DD-r²SCAN": 4.18, "HISS": 3.7, "r²SCAN": 2.47}, "its_width_at_0_K_eV": {"HSE06": 0.72, "DD-r²SCAN": 0.75, "HISS": 0.75, "r²SCAN": 0.7}, "absorbed_light_that_frees_the_carrier_eV": {"HSE06": 6.51, "DD-r²SCAN": 7.73, "HISS": 7.28, "r²SCAN": 5.76}, "direct_multiphonon_cross_section_at_300_K_cm²": {"HSE06": "under 1e-24", "DD-r²SCAN": "under 1e-24", "HISS": "under 1e-24", "r²SCAN": 1.2e-22}, "in_HSE06": {"coupling_eV_per_u½Å": 0.073, "coupling_taken_at": "Si_Al–Zr_Al(+1)", "Sommerfeld_factor_at_300_K": 1.0}}, "agreement_between_methods": {"the_level_lies": {"in the gap's upper half": "HSE06, DD-r²SCAN, HISS and r²SCAN"}, "the_lower_barrier_on_the_curves_is": {"the electron's": "HSE06, DD-r²SCAN, HISS and r²SCAN"}, "the_electron's_capture_is": {"inverted": "HSE06, DD-r²SCAN, HISS and r²SCAN"}, "the_hole's_capture_is": {"inverted": "HSE06, DD-r²SCAN, HISS and r²SCAN"}, "range_of_λ_among_the_hybrids_as_percent_of_its_mean": 5}, "atoms_in_HSE06": {"orbital_that_takes_the_carrier": "By Löwdin's projections at x = 0.5 and one k-point, which can make like atoms differ, it has 34% on Si1 (mostly s), 26% on Zr1 (mostly d), 8% on O6 (mostly p), 8% on O5 (mostly p) and 8% on O4 (mostly p), and 0% on the half of the atoms that is furthest from the defect.", "bonds_and_near_distances_that_change_most_Å_from_+1_to_0": ["Zr1–Si1 2.68 → 2.52", "O7–Zr1 2.083 → 2.180", "O8–Zr1 2.083 → 2.180", "O9–Zr1 2.084 → 2.180", "Al1–O1 2.059 → 1.986", "O2–Al2 2.059 → 1.986", "O3–Al3 2.059 → 1.986"], "columns": "atom | place at x = 0, in Å from the defect's middle | move to x = 1, in Å | moments at x = 0 and 1, in μB | Bader charges likewise", "nearest_atoms": ["O1 | -0.86 1.32 -1.93 | -0.02 0.01 -0.06 | 0.02 0.00 | -1.72 -1.73", "O2 | -0.71 -1.40 -1.93 | 0.00 -0.03 -0.06 | 0.02 0.00 | -1.72 -1.73", "O3 | 1.57 0.09 -1.93 | 0.02 0.01 -0.06 | 0.02 0.00 | -1.72 -1.73", "O4 | 0.89 -1.50 0.26 | 0.02 -0.13 0.11 | 0.11 0.00 | -1.57 -1.59", "O5 | -1.75 -0.02 0.26 | -0.12 0.04 0.11 | 0.11 0.00 | -1.57 -1.59", "O6 | 0.85 1.52 0.26 | 0.10 0.08 0.11 | 0.11 0.00 | -1.57 -1.59", "O7 | 1.77 -0.13 2.43 | 0.00 -0.02 -0.01 | 0.00 0.00 | -1.63 -1.66", "O8 | -1.00 -1.47 2.43 | -0.02 0.01 -0.01 | 0.00 0.00 | -1.63 -1.66", "O9 | -0.77 1.60 2.43 | 0.01 0.01 -0.01 | 0.00 0.00 | -1.63 -1.66", "Al1 | -2.41 1.37 -3.28 | 0.02 0.00 0.01 | 0.00 0.00 | 2.59 2.59", "Al2 | 0.02 -2.77 -3.28 | -0.01 0.01 0.01 | 0.00 0.00 | 2.59 2.59", "Al3 | 2.39 1.40 -3.28 | -0.01 -0.01 0.01 | 0.00 0.00 | 2.59 2.59"]}, "curves_in_HSE06": {"columns": "x | Q in u½Å | the cell's energy in eV above its own minimum, of Si_Al–Zr_Al(+1) | of Si_Al–Zr_Al(0). Brackets mark a point that the curve leaves out, as one charge's electrons are changing their state there or before it, and a dash one that wasn't obtained.", "points": ["-1.89 | -4.29 | 2.715 | –", "-1.16 | -2.62 | 1.288 | (4.962)", "-0.72 | -1.62 | 0.574 | 3.622", "-0.34 | -0.77 | 0.135 | 2.360", "0.00 | 0.00 | 0.000 | 1.371", "0.25 | 0.57 | 0.077 | 0.788", "0.50 | 1.13 | 0.307 | 0.356", "0.75 | 1.70 | 0.692 | 0.090", "1.00 | 2.26 | 1.229 | 0.000", "1.31 | 2.97 | 2.111 | 0.144", "1.64 | 3.70 | 3.267 | 0.604", "1.97 | 4.45 | 4.688 | 1.403", "2.31 | 5.23 | 6.431 | 2.602"]}, "host_crystal": {"primitive_cell_Å": ["-4.7596 0.0000 0.0000", "2.3798 -4.1219 0.0000", "-2.3798 1.3740 4.3321"], "supercell_matrix": [[-2, -3, -1], [0, 2, -1], [3, 0, -1]], "nearest_image_Å": 12.7, "means_over_directions_in_r²SCAN": {"optical_permittivity": 3.1, "static_permittivity": 10.1, "mean_longitudinal_optical_phonon_meV": 108}, "masses_of_one_band_and_valley_in_HSE06": {"electron": {"density_of_states": 0.38, "harmonic_mean": 0.38}, "hole": {"density_of_states": 2.1, "harmonic_mean": 0.9}}}, "notes_on_the_results": {"notes_with_values_in_HSE06_unless_they_name_another_method": ["This Si_Al–Zr_Al(+1) lies 0.49 eV above the lowest that was found at that charge, and so is metastable. The level between the two charges' lowest states is at 5.23 eV from the valence band's edge.", "Si_Al–Zr_Al(+1) is never the lowest charge (a negative U), by at least 0.17 eV: +2 and 0 are equal at 5.40 eV from the valence band's edge."]}, "run_times": ["HSE06 relaxation and search for lower electronic states in our DFT code, 4 runs (190 atoms): 23 to 35 s each on one H100.", "HSE06 in our DFT code: both charges' relaxations, the points of both curves, and the searches for lower electronic states (190 atoms): 207 s on one H100.", "HSE06 relaxation of the perfect supercell, and band edges in the primitive cell, in our DFT code (190 atoms): 22 s on one H200.", "HSE06 electron–phonon couplings with the band edges in our DFT code (190 atoms): 109 s on one H100.", "DD-r²SCAN in our DFT code: both charges' relaxations, the points of both curves, and the searches for lower electronic states (190 atoms): 212 s on one H100.", "DD-r²SCAN relaxation of the perfect supercell, and band edges in the primitive cell, in our DFT code (190 atoms): 14 s on one H200.", "HISS in our DFT code: both charges' relaxations, the points of both curves, and the searches for lower electronic states (190 atoms): 265 s on one H100.", "HISS relaxation of the perfect supercell, and band edges in the primitive cell, in our DFT code (190 atoms): 28 s on one H200.", "r²SCAN in our DFT code: both charges' relaxations, the points of both curves, and the searches for lower electronic states (190 atoms): 660 s on 32 vCPUs (Intel Xeon 6975P-C).", "r²SCAN relaxation of the perfect supercell, and band edges in the primitive cell, in our DFT code (190 atoms): 12 s on 32 vCPUs (AMD EPYC)."]}